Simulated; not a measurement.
{"formula": "Ca3Pd3Sn", "space_group": "Cmcm", "property": "orbital make-up of the electronic states", "method": {"name": "r²SCAN, with Löwdin's projections of the states", "program": "our DFT code", "known_error": "In our tests on 61 crystals, our DFT code and VASP agreed within 0.05 eV on a centre and 1 point on a share nine times in ten, but another choice of orbitals often changes a share by 10 to 60% of itself, and typically moves a centre by 0.1 eV, or by 0.3 for an early metal's d and 0.7 for a metal's p."}, "notes": ["Our DFT code projects the states on free atoms' orbitals, made orthogonal by Löwdin's method, and our own script averages over energy, so counts and shares are approximate.", "A shell's centre is the mean energy of the middle 80% of its filled states, over all its element's atoms, and its marks are the means around their 10% and 90% points. Its count includes its share of the bonds, so a formally empty shell has one too.", "Energies are from the Fermi level, and states are counted down to −12 eV, or −17 for Sn 5s and Sn 5p. A shell may have gaps between its marks, so its centre is a mean and needn't be a level. Weight in a distant band can pull a mark far out, and the centre too.", "Densities of states are of both spins, and are converged to about 5%, except beside narrow peaks and in dips. Those at the Fermi level are averaged over about 0.1 eV, so beside a steep edge they take in its tail.", "The rest of the states lies in shells that aren't named, such as most elements' outer s, or in no orbital, as between the atoms. Most metals' empty p shells aren't projected on, so their neighbours' counts and shares take in part of that weight.", "The empty d shell of Ca is projected on for the shares, and not for the counts.", "The d shell of Ca is wide enough to take in part of the neighbours' states, so its weight at the Fermi level can be too high.", "These states are calculated without spin–orbit coupling, which would split Sn 5p."], "structure": {"cell": {"a": 4.363, "b": 10.694, "c": 13.974}, "sites": [["Ca", "4c", 0, 0.0125, 0.25], ["Ca", "8f", 0, 0.2924, 0.1042], ["Pd", "4c", 0, 0.7258, 0.25], ["Pd", "8f", 0, 0.419, 0.5935], ["Sn", "4a", 0, 0, 0]], "relaxed_in": "r²SCAN", "starting_structure": "a calculated one from the Alexandria database"}, "values": {"filled_shells": {"Pd 4d": {"electrons_per_atom": 9.6, "centre_eV": -3.03, "lower_mark_eV": -4.0, "upper_mark_eV": -1.9}, "Sn 5s": {"electrons_per_atom": 1.6, "centre_eV": -7.56, "lower_mark_eV": -8.6, "upper_mark_eV": -1.8}, "Sn 5p": {"electrons_per_atom": 3.4, "centre_eV": -2.64, "lower_mark_eV": -4.7, "upper_mark_eV": -0.4}}, "states_at_the_fermi_level_per_eV_per_atom": 0.51, "mean_states_per_eV_per_atom_in_ranges_from_the_fermi_level": {"−1.5 to 0 eV": 0.43, "−0.3 to 0 eV": 0.45, "0 to 0.3 eV": 0.54, "0 to 1.5 eV": 0.56}, "shares_at_the_fermi_level_percent": {"Ca 3d": 29, "Pd 4d": 21, "Sn 5p": 19, "Sn 5s": 2, "the rest": 29}, "states_at_the_fermi_level_per_eV_per_atom_of_its_element": {"Ca 3d": 0.35, "Pd 4d": 0.25, "Sn 5s": 0.069, "Sn 5p": 0.69}}, "ground_state": {"method": "r²SCAN", "program": "our DFT code", "energy_above_hull_meV_per_atom": 36, "magnetic_order": "none"}, "notes_on_the_results": {"notes": ["Within 1.5 eV of the Fermi level the density of states, per eV and atom and averaged over about 0.1 eV, is highest (0.70) at the upper end of that range. Within 1.5 eV of the Fermi level it is lowest (0.30) at the lower end of that range."]}, "run_times": {"this_property": ["Our DFT code, r²SCAN single point with density of states, 2 runs (14 atoms, 243 k-points, 1,280-point k-mesh for the density of states): 44 to 67 s each on 16 vCPUs.", "Of these, the runs added for the analysis of the shells (methods run: r²SCAN) used 18 vCPU-minutes.", "Of these, the runs added for the analysis of the Fermi level (methods run: r²SCAN) used 12 vCPU-minutes.", "A calculation may also rest on runs that weren't added for it."]}}